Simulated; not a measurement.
{"material": "amorphous SiO₂/largely crystalline HfO₂ with an oxide layer of 75% Dy and 25% Ba", "family": "dipole layers between amorphous silica and largely crystalline hafnia", "design": {"dopant": "Dy", "codopant": "Ba", "share": 25}, "added_cations_1e14_per_cm2": {"Ba": 1.81, "Dy": 5.44}, "method": "Learned potentials made this structure. NEP89 quenched the two films, and PET-MAD relaxed them, and then, with every mass set to 25 u, melted the middle of the stack at 5000 K, held it at 3200 K for 4.5 ps, cooled it to 1400 K in 9 ps and then to 100 K, and relaxed it. r²SCAN in our DFT code at 500 eV (PAW, Γ point, dipole correction) then relaxed it for up to 12 steps, towards 0.12 eV/Å. Atoms tagged 0 stayed where the potentials put them, and those tagged 2 moved as one body. The undoped stacks' and crystalline oxides' values were calculated beforehand in our DFT code, with the same PAW files. A threshold shift is the vacuum step of a blank, which is the same stack with a layer of HfO₂, less this stack's. The learned potential is poor for open 4f shells, so it melted Y in place of Dy, and only the DFT relaxation tells the two apart. There Dy is trivalent, with its 4f electrons held in the core, so their levels are left out of the gap.", "check_against_measurements": "This method missed its check: for six elements, differences between mean shifts were 0.32 V off, where 0.25 was allowed and predicting no change gives 0.44. That supports a large change's direction, and not its size. The other quantities are unchecked. No measured shift was compared for Ba. Measured with Dy alone, in other stacks: about −0.25 V from a 1 nm cap, of which an unknown share reached the interface (Van Elshocht et al., Journal of Vacuum Science and Technology B 27, 209, 2009).", "limits": "There is no silicon channel, gate metal or fixed charge, and the layer was put at the interface by hand. The potentials have no explicit long-range electrostatics. PET-MAD's energies favour large dipoles more than r²SCAN's do, so it probably exaggerates differences between layers. The slab's free faces can set its gap. The melt's height is fixed by an assumed volume for each oxide, which the added thickness mostly repeats.", "note": "This is one small glass. Its step scatters from glass to glass by 0.6 to 1.2 V, depending on the layer, so only the mean of many is a prediction. A state's shares are as our DFT code divides it among the atoms, and another division would give other shares.", "caution": "Some of these results are doubtful; see the notes after them.", "zero_of_the_shifts": "The blank only adds HfO₂ to HfO₂, which should shift nothing, yet its vacuum step lies 0.26 ± 0.05 V from that of the stack with no layer, for an unknown cause. So the zero of these shifts is unsure by about that much, and those from the blank were mostly more negative than the measured ones.", "threshold_shift_of_all_cells_V": {"mean": -0.667, "standard_error": 0.075, "cells": 128, "mean_from_the_stack_with_no_layer": -0.402}, "r2SCAN": {"vacuum_step_hafnia_less_silica_eV": -1.356, "slab_gap_eV": 3.802, "highest_filled_state_shares": {"O": 0.95, "Si": 0.0, "Hf": 0.01, "Dy": 0.03, "Ba": 0.0}, "lowest_empty_state_shares": {"O": 0.4, "Si": 0.0, "Hf": 0.59, "Dy": 0.0, "Ba": 0.0}, "threshold_shift_V": 0.06, "largest_force_left_eV_per_angstrom": 0.106, "dopants": {"Ba": {"effective_coordination_number": 5.3, "oxygen_bond_angstrom": 2.709, "share_of_its_oxygens_on_Si": 0.9, "share_of_its_oxygens_on_Hf": 0.3}, "Dy": {"effective_coordination_number": 4.89, "oxygen_bond_angstrom": 2.257, "share_of_its_oxygens_on_Si": 0.35, "share_of_its_oxygens_on_Hf": 0.61}}, "Si_O_Si_bridges": 43, "oxygens_on_one_Si": 11, "O_O_bonds": 0}, "structure_from_the_learned_potentials": {"cell_angstrom": [10.5, 10.5, 29.0], "elements": "O O Si O O O O Si O O O Si O O O Si O Si Si O O O O O O O Si O Si Si O O O Si O O Si O Si O Si O O O O Si O O Si O Si O O O O Si O O Si O O Si Si O O Si Si O Si Si O O O O Hf O O O O O O O O O Hf Hf O Hf Hf O O Hf O Hf O O O Hf O Hf Hf O O O O O O Hf Hf O O O Hf Hf O O Hf O Hf O O Hf O O O Hf O O O O Hf Hf O Hf O O O Hf O O O O Hf Hf O O Dy Ba O O Dy Dy O O Ba Dy O O O O Dy O Dy", "tags": "1000100110000110010010110010011010101111100110011111001110000100111100112212111222122212111221121121212122212211121212112222122111122211211121211111111111111111111", "positions_angstrom": [[6.396, 9.267, 9.813], [10.329, 9.98, 5.393], [3.38, 1.358, 6.096], [6.757, 5.049, 8.29], [0.686, 9.376, 9.92], [6.169, 8.656, 5.593], [4.841, 9.188, 7.775], [3.428, 7.85, 11.568], [4.429, 3.581, 12.68], [3.032, 5.545, 5.168], [8.821, 7.913, 5.469], [7.364, 7.682, 6.136], [7.902, 3.769, 6.321], [8.011, 7.496, 10.436], [2.847, 2.236, 10.196], [0.332, 0.782, 6.211], [10.494, 8.426, 7.501], [4.041, 2.11, 9.131], [10.331, 9.633, 8.59], [9.469, 2.91, 8.317], [9.303, 4.364, 10.58], [4.723, 3.605, 8.917], [6.06, 5.785, 10.654], [4.887, 0.78, 9.577], [10.488, 4.592, 6.613], [1.016, 7.548, 5.202], [10.23, 3.509, 9.596], [3.54, 8.05, 5.83], [9.413, 3.357, 6.756], [5.451, 7.982, 14.1], [0.382, 5.707, 12.365], [0.295, 0.471, 7.815], [0.26, 2.204, 10.376], [10.304, 8.426, 5.871], [6.555, 7.669, 12.733], [1.853, 0.997, 5.776], [0.849, 9.482, 11.534], [4.956, 6.709, 15.071], [8.305, 3.054, 14.037], [9.492, 3.637, 13.123], [1.616, 1.971, 11.221], [9.912, 2.078, 5.889], [6.963, 6.157, 5.833], [6.42, 3.292, 10.738], [0.896, 4.536, 9.084], [3.625, 4.202, 5.934], [1.872, 6.428, 7.333], [3.304, 6.317, 11.21], [7.668, 8.491, 9.197], [3.892, 8.868, 10.336], [5.987, 4.447, 9.655], [1.613, 0.424, 11.764], [3.558, 1.579, 7.703], [3.666, 2.724, 5.244], [9.835, 6.772, 15.751], [4.902, 9.671, 9.346], [1.913, 8.361, 12.032], [4.324, 0.111, 5.629], [2.386, 6.914, 5.85], [5.187, 4.408, 6.301], [7.48, 7.823, 7.736], [7.123, 6.662, 11.556], [4.714, 9.126, 6.174], [2.556, 3.998, 7.157], [10.11, 9.213, 12.501], [9.532, 4.899, 12.102], [5.791, 2.863, 12.231], [1.766, 2.879, 12.503], [6.7, 4.818, 6.678], [1.29, 4.928, 7.569], [8.207, 5.794, 12.384], [8.785, 9.662, 9.076], [6.485, 5.732, 23.768], [1.235, 8.486, 22.007], [4.5, 1.157, 19.688], [1.226, 5.758, 21.816], [1.106, 6.918, 18.061], [9.858, 5.032, 19.888], [0.071, 2.571, 16.378], [4.739, 8.488, 21.996], [4.737, 0.513, 21.81], [6.485, 0.482, 23.763], [4.19, 8.106, 12.968], [2.982, 5.733, 23.762], [9.987, 9.606, 22.305], [8.233, 1.769, 23.4], [2.985, 4.438, 20.221], [8.234, 7.018, 23.398], [0.898, 0.669, 19.737], [3.206, 9.741, 20.167], [10.036, 2.08, 19.826], [4.735, 1.771, 23.394], [4.733, 3.236, 22.005], [4.604, 8.433, 19.306], [3.412, 6.744, 19.381], [9.984, 8.171, 23.832], [6.041, 6.774, 19.337], [8.052, 9.711, 19.245], [6.482, 8.173, 23.819], [4.779, 5.078, 19.459], [4.734, 7.023, 23.389], [1.135, 0.436, 17.788], [6.482, 2.923, 23.829], [2.63, 1.825, 19.353], [1.23, 3.234, 22.004], [9.982, 5.729, 23.768], [8.241, 8.483, 22.007], [1.429, 5.592, 19.5], [9.98, 4.353, 22.298], [9.981, 2.921, 23.825], [7.0, 1.132, 19.494], [7.856, 5.781, 17.638], [5.843, 9.878, 16.495], [2.981, 4.354, 22.298], [8.918, 7.836, 19.136], [2.988, 8.172, 23.819], [6.27, 6.892, 16.864], [9.988, 0.48, 23.776], [1.837, 2.348, 17.381], [4.569, 8.099, 17.268], [2.982, 2.922, 23.824], [2.988, 9.605, 22.294], [8.24, 0.507, 21.82], [4.736, 5.758, 21.812], [1.392, 4.27, 17.966], [1.233, 1.769, 23.396], [2.989, 0.481, 23.761], [9.964, 9.824, 20.178], [6.289, 9.318, 20.237], [6.769, 4.356, 20.174], [8.137, 2.653, 19.78], [6.485, 4.354, 22.299], [8.231, 3.23, 22.005], [1.232, 7.02, 23.396], [8.231, 3.052, 17.878], [4.976, 5.236, 17.384], [8.232, 5.757, 21.816], [8.086, 6.163, 19.625], [8.598, 1.479, 14.396], [6.946, 8.748, 17.747], [1.23, 0.511, 21.816], [4.744, 10.464, 18.162], [6.491, 9.606, 22.294], [8.738, 1.66, 16.47], [6.799, 8.201, 15.313], [6.897, 3.331, 13.34], [10.427, 8.446, 17.129], [7.656, 10.204, 12.55], [5.666, 1.268, 12.372], [2.108, 5.921, 14.522], [2.642, 4.885, 12.675], [0.513, 7.351, 13.946], [1.513, 8.438, 15.646], [8.204, 3.732, 15.506], [3.484, 1.014, 13.742], [5.456, 3.113, 16.762], [4.969, 2.962, 18.837], [5.035, 9.586, 14.662], [6.588, 1.23, 16.305], [8.933, 10.427, 17.479], [9.714, 4.82, 16.785], [3.441, 2.387, 16.226], [2.885, 6.854, 16.277]]}, "structure_after_r2SCAN": {"cell_angstrom": [10.5, 10.5, 29.0], "elements": "O O Si O O O O Si O O O Si O O O Si O Si Si O O O O O O O Si O Si Si O O O Si O O Si O Si O Si O O O O Si O O Si O Si O O O O Si O O Si O O Si Si O O Si Si O Si Si O O O O Hf O O O O O O O O O Hf Hf O Hf Hf O O Hf O Hf O O O Hf O Hf Hf O O O O O O Hf Hf O O O Hf Hf O O Hf O Hf O O Hf O O O Hf O O O O Hf Hf O Hf O O O Hf O O O O Hf Hf O O Dy Ba O O Dy Dy O O Ba Dy O O O O Dy O Dy", "tags": "1000100110000110010010110010011010101111100110011111001110000100111100112212111222122212111221121121212122212211121212112222122111122211211121211111111111111111111", "positions_angstrom": [[6.446, 9.256, 9.801], [10.329, 9.98, 5.393], [3.38, 1.358, 6.096], [6.757, 5.049, 8.29], [0.718, 9.351, 9.883], [6.169, 8.656, 5.593], [4.841, 9.188, 7.775], [3.529, 7.836, 11.436], [4.64, 3.613, 12.442], [3.032, 5.545, 5.168], [8.821, 7.913, 5.469], [7.364, 7.682, 6.136], [7.902, 3.769, 6.321], [8.142, 7.427, 10.28], [2.829, 2.196, 10.14], [0.332, 0.782, 6.211], [10.494, 8.426, 7.501], [4.058, 2.112, 9.116], [10.331, 9.633, 8.59], [9.469, 2.91, 8.317], [9.291, 4.539, 10.422], [4.723, 3.605, 8.917], [6.157, 5.713, 10.654], [4.975, 0.82, 9.528], [10.488, 4.592, 6.613], [1.016, 7.548, 5.202], [10.224, 3.555, 9.572], [3.54, 8.05, 5.83], [9.413, 3.357, 6.756], [5.702, 7.988, 13.81], [0.563, 5.776, 12.14], [0.295, 0.471, 7.815], [0.228, 2.303, 10.449], [10.304, 8.426, 5.871], [6.677, 7.766, 12.43], [1.853, 0.997, 5.776], [0.931, 9.473, 11.481], [5.361, 6.679, 14.776], [8.582, 3.044, 13.755], [9.703, 3.712, 12.842], [1.624, 2.002, 11.208], [9.912, 2.078, 5.889], [6.963, 6.157, 5.833], [6.603, 3.215, 10.581], [0.945, 4.513, 9.079], [3.625, 4.202, 5.934], [1.872, 6.428, 7.333], [3.366, 6.342, 10.961], [7.71, 8.5, 9.163], [3.948, 8.951, 10.298], [6.033, 4.409, 9.624], [1.586, 0.451, 11.718], [3.558, 1.579, 7.703], [3.666, 2.724, 5.244], [10.26, 6.865, 15.572], [4.97, 9.712, 9.316], [2.058, 8.409, 11.942], [4.324, 0.111, 5.629], [2.386, 6.914, 5.85], [5.187, 4.408, 6.301], [7.48, 7.823, 7.736], [7.262, 6.639, 11.422], [4.714, 9.126, 6.174], [2.556, 3.998, 7.157], [10.224, 9.127, 12.457], [9.672, 5.039, 11.926], [5.969, 2.81, 12.073], [1.923, 2.875, 12.484], [6.7, 4.818, 6.678], [1.29, 4.928, 7.569], [8.355, 5.89, 12.352], [8.793, 9.705, 9.075], [7.05, 5.812, 23.302], [1.8, 8.566, 21.542], [5.084, 1.24, 19.217], [1.792, 5.838, 21.35], [1.712, 7.067, 17.74], [10.412, 5.084, 19.421], [0.565, 2.637, 15.972], [5.304, 8.568, 21.53], [5.302, 0.593, 21.345], [7.05, 0.562, 23.298], [4.306, 7.97, 12.838], [3.548, 5.813, 23.296], [10.553, 9.686, 21.839], [8.798, 1.849, 22.934], [3.542, 4.469, 19.761], [8.799, 7.098, 22.932], [1.498, 0.686, 19.264], [3.712, 9.811, 19.723], [10.633, 2.102, 19.396], [5.3, 1.85, 22.928], [5.299, 3.316, 21.539], [5.125, 8.482, 18.901], [3.97, 6.782, 18.982], [10.55, 8.25, 23.366], [6.584, 6.831, 18.885], [8.583, 9.74, 18.802], [7.048, 8.253, 23.354], [5.341, 5.099, 19.011], [5.3, 7.103, 22.923], [1.677, 0.494, 17.298], [7.048, 3.003, 23.363], [3.181, 1.895, 18.865], [1.796, 3.314, 21.539], [10.547, 5.809, 23.302], [8.806, 8.563, 21.541], [1.997, 5.658, 19.075], [10.545, 4.432, 21.832], [10.546, 3.001, 23.359], [7.52, 1.199, 19.071], [8.333, 5.777, 17.224], [6.289, 9.915, 16.088], [3.546, 4.434, 21.832], [9.422, 7.874, 18.682], [3.553, 8.252, 23.353], [6.75, 6.932, 16.481], [10.553, 0.56, 23.311], [2.361, 2.447, 16.95], [5.052, 8.139, 16.892], [3.547, 3.002, 23.359], [3.553, 9.685, 21.828], [8.805, 0.587, 21.354], [5.301, 5.838, 21.346], [1.943, 4.401, 17.472], [1.798, 1.849, 22.931], [3.554, 0.561, 23.296], [10.541, 9.852, 19.7], [6.823, 9.39, 19.787], [7.324, 4.398, 19.725], [8.718, 2.667, 19.39], [7.05, 4.434, 21.833], [8.796, 3.309, 21.539], [1.797, 7.1, 22.93], [8.862, 3.092, 17.521], [5.486, 5.274, 16.98], [8.797, 5.837, 21.35], [8.619, 6.191, 19.17], [9.024, 1.5, 14.051], [7.448, 8.821, 17.314], [1.795, 0.591, 21.35], [5.229, 10.503, 17.74], [7.056, 9.685, 21.828], [9.25, 1.683, 16.111], [7.152, 8.253, 14.912], [7.096, 3.238, 13.187], [10.991, 8.566, 16.836], [7.831, 10.206, 12.374], [5.798, 1.229, 12.227], [2.365, 5.846, 14.319], [2.842, 4.866, 12.469], [0.818, 7.362, 13.756], [2.005, 8.468, 15.288], [8.526, 3.731, 15.218], [3.625, 0.892, 13.543], [5.988, 3.185, 16.236], [5.539, 3.012, 18.343], [5.347, 9.598, 14.319], [7.104, 1.244, 15.964], [9.486, 10.461, 17.088], [10.19, 4.815, 16.424], [3.958, 2.438, 15.801], [3.318, 6.861, 15.97]]}, "notes_on_the_results": {"known_limit": "Where our DFT code holds a lanthanide's 4f shell in the core, it uses pslibrary's PAW files with an added f projector. That projector was set by agreement with VASP, so a repeat in VASP isn't wholly independent. "}, "run_times": ["melt and quench of 2 cells with the learned potential PET-MAD, 64 runs (163 atoms): 2,041 to 4,757 s each on 4 vCPUs (AMD EPYC, Intel Xeon).", "r²SCAN relaxation in our DFT code, 128 runs (163 atoms): 119 to 1,450 s each on 16 vCPUs (AMD EPYC, Intel Xeon).", "HSE06 single point in our DFT code, 4 runs (163 atoms): 458 to 1,595 s each on 16 vCPUs (AMD EPYC, Intel Xeon)."]}